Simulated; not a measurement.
{"formula": "Yb2Ti2O7", "space_group": "Fd-3m", "property": "the elastic constants, and the bulk, shear and Young's moduli", "method": {"name": "small strains, starting from the crystal as relaxed in optB86b-vdW", "program": "VASP 6.6.1", "run_in": "optB86b-vdW", "as_run": ["VASP strained the relaxed crystal, in optB86b-vdW."], "in_general": "The cell is strained slightly along each independent direction, its atoms are relaxed, and the elastic constants are read from the stresses, in the ground state's own method and magnetic order. The moduli are Hill's means for a dense polycrystal at 0 K. They say how a perfect crystal gives at first, and nothing of when it yields or breaks. Our DFT code, VASP or ABINIT gives the forces and stresses, and our own scripts fit the constants to them. Outside our DFT code they also relax the atoms, and they correct VASP's stress for its cutoff.", "caveats": ["The ground state's runs didn't search the filling of the open d or f shell, so a state of lower energy, perhaps with a gap, may have been missed."]}, "notes": ["VASP strained the relaxed crystal, in optB86b-vdW."], "values": {"bulk_modulus_in_GPa": null, "shear_modulus_in_GPa": null, "Young's_modulus_in_GPa": null}, "structure": {"origin_choice": 2, "cell": {"a": 10.055}, "sites": [["Yb", "16c", 0, 0, 0], ["Ti", "16d", 0.5, 0.5, 0.5], ["O", "8a", 0.125, 0.125, 0.125], ["O", "48f", 0.4195, 0.125, 0.125]], "relaxed_in": "optB86b-vdW", "starting_structure": "a measured one from the Crystallography Open Database"}, "notes_on_the_results": {"notes": ["Stiffness: no result. A strained cell's calculation didn't finish."]}, "run_times": {"this_calculation": ["The learned potential PET-OMat, finite-difference Hessian to precondition DFT's relaxation (22 atoms): 11 s on 4 vCPUs (AMD EPYC).", "VASP, optB86b-vdW relaxation in a fixed cell for the elastic constants, unfinished (22 atoms, 8×8×8 k-mesh, spin-polarised): 5.0 h on 32 vCPUs (AMD EPYC).", "Together these used 160 vCPU-hours."]}}